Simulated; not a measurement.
{"film": "Al3Ta", "face": "Al₃Ta(110)", "precursor": "TaCp(CO)4", "co_reactants": ["Al(C2H5)3"], "abbreviations": {"CpH": "cyclopentadiene, C5H6", "Cp": "cyclopentadienyl, C5H5"}, "about": "A calculated cycle of thermal atomic layer deposition (ALD), in growth on one face of the film itself, so it says nothing of nucleation on another material. Its values are calculated, and use a measurement only where they say so. The precursor and the process may never have been tried, and volatility wasn't calculated. * marks an adsorbed species, (g) a gas and (s) a solid. Formulas show which atoms are joined, and no multiple bonds.", "caveat": "In rev-vdW-DF2's tests of this slab with Cl, CO and an adatom, a finer k-mesh than the energies' moved an energy of adsorption by up to 0.01 eV (0.7%), a wider cell (where the site was the same) by 0.01 eV (0.6%), and more held layers by 0.04 eV (2.3%), where the percentages are of those energies' mean size.", "series": ["Thermal ALD on Al₃Ta(110) with Al(C2H5)3, in which the metal's precursor changes", "Thermal ALD on Al₃Ta(110) from TaCp(CO)4, in which the co-reactant changes", "Thermal ALD from TaCp(CO)4 and Al(C2H5)3, in which the film or its face changes"], "conditions": "TaCp(CO)4 at 10 Pa for 2 s, then Al(C2H5)3 at 100 Pa for 10 s, each followed by 5 s in vacuum. Single Al(C2H5)3 units are in equilibrium with larger molecules, which are taken to land as such units with no barrier.", "method": {"slab": "The slab was cut from the crystal at rev-vdW-DF2's lattice (a = 3.846, c = 8.550 Å), and is 8.1 Å thick, with its lowest 57% of atoms held and Al outermost. In rev-vdW-DF2 it had the lowest surface energy of 23 endings of 9 low-index faces that aren't polar, each in its smallest cell, at chemical potentials midway between those of the film's equilibria with its two neighbouring solids.", "dft": "Plane-wave PAW DFT in our DFT code. Each adsorbed fragment and each step was calculated alone on a slab about 11 to 14 Å wide. Learned potentials proposed poses and paths, and rev-vdW-DF2 gave the structures and the adsorbates' harmonic vibrations. r²SCAN+rVV10, optB88-vdW and RPBE are single points on those. optB88-vdW is close kin to rev-vdW-DF2, so their agreement shows little. RPBE has no dispersion, and can leave a molecule unbound on those structures, which acts as a false barrier to its landing, so its kinetics means little for bulky precursors.", "network": "The steps were listed by rule: the loss of each ligand, the scissions of small fragments, chosen transfers of H and of ligands, and the ways to volatile products. A step outside that list may be faster. A metal complex or silane that any of our cycles doses is taken only in the pose in which it lands, even where a step makes it on the face. Some have a form that is lower by 0.2 to about 2 eV, so such a step can be far too slow. A larger ligand breaks down only by the one or two routes that a rough search with the learned potential PET-MAD found easiest, and takes H in one order. That choice matters: for one Ru precursor, adding other cycles' carbon fragments cut the growth 7 to 600 times, and the precursor's own deposition thousands of times. The co-reactant by itself runs on all this cycle's steps, which depend on the precursor's ligands, so its own deposit, and whether growth counts as self-limited, can differ greatly between cycles on one face.", "rates": "Harmonic transition-state theory, on the adsorbates' own modes less a saddle's lowest, with those under 50 cm⁻¹ raised to that, and ideal gases with their full entropy. There's no tunnelling, and equivalent paths count once. Diffusion and a molecule's landing in its adsorbed state are assumed to have no barrier. An atom joins or leaves a solid, with no barrier, as a bare adatom. On a flat face a lone one usually lies well above the solid, so the last ligand may leave more easily at a real step or island. A metal atom can also do so with one of the face's O, as at a kink, and in a further run with one halogen. Either can give etching, which may or may not be real. Where DFT's layers of a compound film's own elements, or of Al or Zn, gather into islands, atoms also pass straight between those and the solids, which can speed etching as well as growth, though a step's values are a lone adatom's. Other atoms first have to leave theirs.", "simulation": "Our own mean-field rate equations, with 15 sites a nm² and nothing fitted to measurements, ran from the clean face for up to 100 cycles. Residues can go on building up for thousands, so even a growth that isn't marked as still changing may later fall, or stop. By-products never return, one with a metal, Si or B but no C or H leaves no faster than its vapour pressure in that functional allows (where it isn't also a reactant, and the calculated solids and 100 Pa of O2 can make it up; RPBE's is often many powers of ten above the others', and can give false etching), and the face keeps its structure. In a cycle, residues stay on top and block the face, and a solid that their chemical potentials favour is only noted. The precursor was also run by itself, on the steps that all its cycles on this face share, and once more with its metal's carbides, nitrides, oxides and phosphides free to grow and one atomic layer of the film within reach. Any carbon of its own can also become graphite, with no barrier, in a third such run, and in no other. In those three its own O, and its N except on a nitride, are crowded as its other fragments are. No other solid has a surface of its own, so the model can miss the growth of an oxide that ends a real window. The cycles ended sooner only where they repeated exactly, or were very slow to integrate. Any others are marked as still changing if their deposit varied by over 5% plus 0.005 atoms a nm² in the last 30, unless they swing. A swing's mean can depend on the time steps. The metal and each calculated compound of the film's two elements can grow, with no barrier to nucleation or to mixing, though a bare metal atom reaches a compound only through its pure solid, and one atomic layer of the earlier film can react in each cycle, or in the whole of a reactant's run by itself. Many windows rest on that depth. Bare foreign adatoms that are under 1e-20 a site name no solid, unless the face also holds islands of them, or bare carbon chains.", "crowding": "A fragment's binding weakens as in DFT's layers of it, or of one with the same two or more atoms other than H, and steeply beyond the densest, which a small cell can make too sharp for a large ligand. Any other, and NH3, is raised by the layer's spreading pressure times its van der Waals footprint, and if it's volatile by at most its binding. Any attraction in DFT's layers is left out, unless single atoms gather into islands. A gas with a calculated vapour pressure counts as volatile above 1e-4 Pa, a sharp switch that can itself start or stop the growth. Only this cycle's own layers lend their curves, so another cycle on this face may crowd the same fragment differently. A molecule that may lie on top of the layer takes almost no room, so one that evaporates slowly can pile up past a layer. A metal complex's saddle is raised as its reactants are, and any other by the mean of its two sides. There are no hydrogen bonds between unlike species, so NH3 and H2O are hindered too much. In 5678 of our rev-vdW-DF2 calculations of a fragment or a saddle in a layer of another, made after this rule was chosen, the mean rise was 0.52 eV, and 0.80 eV by this rule, whose mean error was 0.50 eV (77% of the rises' mean size). 40% of those layers were of O, CO, Cl or F, and 75% on pure metals. A full layer can jam, since a step's products need their whole size in it, which can give a false lack of growth. Growth can be very sensitive to those sizes: making one residue 7% smaller cut one cycle's a hundredfold, and giving fragments that differ only in H their own sizes, in place of one, moved some onsets by over 200 K, in several functionals alike. The model also assumes that H crowds only H, that bare metal atoms crowd only each other, that a co-reactant's own O, N, halogen, Si, B, Al or Zn species crowd only each other (but for O beside a halide or oxide precursor), and that all the rest crowd each other. In DFT's layers those groups do crowd each other. The assumption stands in for a real layer's defects and for reactions on top of it, so the groups' amounts can add up to more than a real face holds. One further run has a single group. Where a layer was calculated in two cells, and its lone fragment binds more strongly in the wider one than in the narrower, that gain is left out, as is any smaller repulsion."}, "checks_against_measurements": ["This model missed our pass mark against published processes (70% of each outcome right, and temperatures within 50 K, better than guessing their median and 75% in order). So did an earlier version, whose cases guided its changes. It ran at its own doses, on flat faces, and is fitted to no case, but wasn't built blind to any. Growth counted, self-limited or not, at any temperature that the paper tried, unless one foreign solid stayed favoured. The figures are rev-vdW-DF2's. Its new cases are too few for a pass. Of 6 processes that grew the metal, it grew it in 3, but all of those are just old cases with one more dose. In 6 that grew an oxide or a nitride, it grew no metal, but nothing else either. For 7 precursors, its temperatures of decomposition were a mean 219 K from the published ones (42% of the absolute temperature; +162 K with its sign), or 120 K (23%; +40 K) if their carbon can become graphite, against 85 K for guessing their median. Many of the published ones are only upper bounds, and one is disputed. On the old cases, which are no test of the changes, it grew the metal in 19 of the 24 that did (RPBE in 4, and rev-vdW-DF2 in 2 if every adsorbate crowds every other), and wrongly in 3 of the 11 that didn't. It was off by 78 K (16%; +58 K) in 18 lowest reported temperatures of growth, against 47 K for guessing, and by 267 K (50%; +255 K) in 8 of decomposition, or 126 K (24%; +37 K) with graphite, against 86 K. Temperatures outside 50 to 650 °C count as those ends, and without graphite 9 of the 15 precursors didn't decompose below 650 °C. Most of the processes that grew the metal burn the ligands of Ru, Rh or Ir, and none confirms the model's growth from a chloride, or of a silicide or an aluminide.", "Against the tabulated enthalpies of 26 whole reactions of 12 precursors (halides, carbonyls and RuO₄), for each molecule of precursor, the mean absolute error was 1.57 eV (47% of the mean size) in rev-vdW-DF2, 1.59 (47%) in r²SCAN+rVV10, 1.94 (57%) in optB88-vdW and 1.76 (52%) in RPBE. Every one was too far uphill in every method, so the methods' spread doesn't show this error. VASP repeated three of them in all but RPBE, and was a further 0.05 to 0.36 eV uphill (2% to 13% of the error). In rev-vdW-DF2, 93 differences between them of over 0.3 eV (5.1 on average) were 15% off, and 95% had the right sign. So rev-vdW-DF2 missed our pass mark (0.5 eV and 15%). For 3 that burn two precursors' ligands, the mean absolute error was 5.53 eV (8.9% of the mean size) in rev-vdW-DF2, 4.46 (7.1%) in r²SCAN+rVV10, 5.67 (9.1%) in optB88-vdW and 4.88 (7.8%) in RPBE. So rev-vdW-DF2 missed our pass mark (the same).", "Against 15 barriers of small molecules on Ru, Rh, Ir and NiAl, derived from measurements (three are those of functionals that match molecular beams, one of them RPBE), the mean absolute error was 0.41 eV (46% of the mean size) in rev-vdW-DF2, 0.50 (55%) in r²SCAN+rVV10, 0.35 (39%) in optB88-vdW and 0.16 (18%) in RPBE. On average rev-vdW-DF2 put the 7 from the gas 0.56 eV (77%) too low, the 5 splittings on the surface 0.29 eV (31%) too low and the 3 recombinations 0.28 eV (22%) too high. In rev-vdW-DF2, 29 differences between them of over 0.2 eV (0.87 on average) were 58% off, and 86% had the right sign. So rev-vdW-DF2 missed our pass mark (0.2 eV and 25%, with differences under 50% off and 85% right in sign). RPBE met it. Trends between faces are barely tested. No measured case had a halogen, a precursor or a large ligand, or was on Mo or a silicide.", "Against 9 binding energies of H, O and small molecules on Ru, Rh and Ir, derived from measurements, the mean absolute error was 0.33 eV (29% of the mean size) in rev-vdW-DF2, 0.49 (43%) in r²SCAN+rVV10, 0.33 (29%) in optB88-vdW and 0.29 (25%) in RPBE. In rev-vdW-DF2, all of them were too strong. RPBE's error is mostly that of NH₃ and two alkanes, which it binds too weakly or not at all. In rev-vdW-DF2, 7 differences between them of over 0.2 eV (0.61 on average) were 25% off, and 100% had the right sign. So rev-vdW-DF2 missed our pass mark (0.2 eV and 25%, with differences under 50% off and 85% right in sign). Trends between faces are barely tested. No measured case had a halogen, a precursor or a large ligand, or was on Mo or a compound."], "this_network": {"fragments": 74, "steps": {"with a saddle": 97, "with no saddle on their lowest proposed path": 3, "with an estimated top": 5, "dropped, since a fragment of theirs falls apart by itself": 1}, "layers": 15}, "how_steps_are_given": "Each functional's list is the reaction energy and the barrier (electronic, in eV), and log10 of the rate constant per second at 200, 300 and 400 °C. All are for the bare face, and count from reactants that lie apart, so crowding changes them. A rate is the constant times each reactant's coverage, and a landing's is for one site at its dose's pressure. The bonds and the prefactor are rev-vdW-DF2's, and the prefactor goes with the electronic barrier at 300 °C. The lists of fastest steps rank only scissions, chosen transfers and desorption, and not additions or most other reverse steps, which may be faster.", "cycle": {"simulation": "rev-vdW-DF2's at 400 °C", "outcome": "the cycles deposit an excess of the co-reactant's metal, with solid C favoured; the co-reactant by itself, from the clean face, goes on depositing its own metal", "route": "A closed route for one unit of film, which doesn't run at any useful rate. It's pieced together from the commonest steps in any of that simulation's cycles, with a preference for taking up a co-reactant and for ordinary by-products.", "net": {"reaction": "TaCp(CO)4(g) + 3 Al(C2H5)3(g) → Al3Ta(s) + CpH(g) + 9 C2H4(g) + 4 CO(g) + 4 H2(g)", "electronic energy, and free energy at 200, 300 and 400 °C with each gas at 1 bar, in eV": {"rev-vdW-DF2": [10.74, 0.53, -1.3, -3.11], "r²SCAN+rVV10": [11.66, 1.45, -0.38, -2.19], "optB88-vdW": [10.96, 0.75, -1.08, -2.89], "RPBE": [9.07, -1.14, -2.97, -4.78]}, "agreement": "The functionals agree on the sign at 300 °C, where they differ by up to 2.59 eV, or 181% of its mean size.", "by_other_methods": {"about": "Enthalpy at 298 K, partly from measurement. The gases and the solid's free atoms are in each method, in Gaussians, with rev-vdW-DF2's vibrations. The atoms condense by their elements' measured enthalpies of sublimation (CRC Handbook, 2000), and a compound forms from its elements in rev-vdW-DF2. It has no spin–orbit coupling, whose lowering of a heavy atom would put deposition further downhill. No rate or simulation uses it. Against the tabulated enthalpies of 12 reductions of gaseous halides and oxides by H₂, the mean absolute error was 0.46 eV (20% of the mean size) in ωB97M-V, 0.55 (23%) in ωB97M(2) and 0.35 (15%) in CCSD(T). So ωB97M-V missed our pass mark (0.5 eV and 15%). On the 26 reactions by which the slabs' methods were checked, the mean absolute error was 0.72 eV (21% of the mean size) in ωB97M-V, 0.85 (25%) in ωB97M(2) and 0.32 (9.4%) in CCSD(T). On the 3 that burn ligands, the mean absolute error was 1.68 eV (2.7% of the mean size) in ωB97M-V, 1.68 (2.7%) in ωB97M(2) and 0.32 (2.1%) in CCSD(T) (on the 1 that gave a value). No scored case had Rh or Ir.", "enthalpy_at_25_°C_eV": {"CCSD(T)": 7.97, "ωB97M-V": 8.41, "ωB97M(2)": 9.28}}}, "doses": [{"dose": "TaCp(CO)4", "sum": "TaCp(CO)4(g) + Ta(Cp)* + 3 Al* → Al3Ta(s) + Ta(cyclo[CCHCHCHCH])* + CpH(g) + 4 CO(g)", "steps": [{"step": "TaCp(CO)4(g) → TaCp(CO)4*", "rev-vdW-DF2": [-0.85, 0.0, 3.6, 3.6, 3.6], "r²SCAN+rVV10": [-0.93, 0.0, 3.6, 3.6, 3.6], "optB88-vdW": [-0.89, 0.0, 3.6, 3.6, 3.6], "RPBE": [1.12, 1.12, -14.2, -12.0, -10.4]}, {"step": "TaCp(CO)4* → Ta(CO)4* + (Cp)*", "rev-vdW-DF2": [-1.1, 0.75, 6.0, 7.3, 8.3], "r²SCAN+rVV10": [-1.06, 0.91, 4.3, 5.9, 7.1], "optB88-vdW": [-1.07, 0.64, 7.3, 8.3, 9.1], "RPBE": [-1.45, 0.57, 8.0, 9.0, 9.6], "bonds_at_the_saddle": "Ta–C 2.61 Å", "log10_prefactor": 13.9}, {"step": "Ta(CO)4* → Ta(CO)3* + CO*", "rev-vdW-DF2": [0.18, 0.49, 7.9, 8.9, 9.5], "r²SCAN+rVV10": [0.28, 0.59, 6.8, 8.0, 8.7], "optB88-vdW": [0.18, 0.49, 7.9, 8.8, 9.5], "RPBE": [-0.08, 0.38, 9.1, 9.8, 10.4], "bonds_at_the_saddle": "Ta–C 2.32 Å", "log10_prefactor": 13.1}, {"step": "Ta(Cp)* → Ta(cyclo[CCHCHCHCH])* + H*", "rev-vdW-DF2": [0.81, 1.74, -4.2, -1.2, 0.8], "r²SCAN+rVV10": [0.97, 1.92, -6.0, -2.8, -0.5], "optB88-vdW": [0.79, 1.8, -4.7, -1.7, 0.4], "RPBE": [1.0, 1.95, -6.4, -3.0, -0.7], "bonds_at_the_saddle": "C–H 1.58 Å", "log10_prefactor": 14.1}, {"step": "Ta(CO)3* → Ta(CO)2* + CO*", "rev-vdW-DF2": [0.88, 1.48, -2.8, -0.1, 1.8], "r²SCAN+rVV10": [1.07, 1.56, -3.7, -0.8, 1.2], "optB88-vdW": [0.9, 1.52, -3.2, -0.4, 1.5], "RPBE": [1.03, 1.57, -3.8, -0.9, 1.1], "bonds_at_the_saddle": "Ta–C 3.12 Å", "log10_prefactor": 12.9}, {"step": "(Cp)* + H* → CpH*", "rev-vdW-DF2": [0.12, 0.69, 5.7, 7.0, 7.9], "r²SCAN+rVV10": [0.15, 0.69, 5.8, 7.0, 7.9], "optB88-vdW": [0.12, 0.79, 4.7, 6.1, 7.1], "RPBE": [0.13, 0.79, 4.7, 6.1, 7.2], "bonds_at_the_saddle": "C–H 1.41 Å", "log10_prefactor": 13.1}, {"step": "CpH* → CpH(g)", "rev-vdW-DF2": [0.91, 0.91, 8.3, 9.8, 10.9], "r²SCAN+rVV10": [0.89, 0.89, 8.5, 10.0, 11.0], "optB88-vdW": [0.96, 0.96, 7.7, 9.4, 10.5], "RPBE": [0.06, 0.06, 13.0, 13.1, 13.1], "log10_prefactor": 17.8}, {"step": "Ta(CO)2* → Ta(CO)* + CO*", "rev-vdW-DF2": [0.92, 1.43, -2.5, 0.2, 2.0], "r²SCAN+rVV10": [1.0, 1.53, -3.5, -0.7, 1.3], "optB88-vdW": [0.98, 1.43, -2.4, 0.2, 2.1], "RPBE": [1.22, 1.44, -2.5, 0.1, 2.0], "bonds_at_the_saddle": "Ta–C 3.31 Å", "log10_prefactor": 12.8}, {"step": "Ta(CO)* → Ta* + CO*", "rev-vdW-DF2": [1.26, 1.64, -3.4, -0.3, 1.8], "r²SCAN+rVV10": [1.44, 1.82, -5.3, -1.9, 0.5], "optB88-vdW": [1.28, 1.6, -3.0, 0.0, 2.1], "RPBE": [1.19, 1.45, -1.3, 1.4, 3.3], "bonds_at_the_saddle": "Ta–C 3.27 Å", "log10_prefactor": 14.1}, {"step": "CO* → CO(g)", "times": "4", "rev-vdW-DF2": [0.96, 0.96, 6.3, 7.9, 9.0], "r²SCAN+rVV10": [0.94, 0.94, 6.5, 8.1, 9.2], "optB88-vdW": [0.9, 0.9, 6.9, 8.4, 9.5], "RPBE": [0.51, 0.51, 11.1, 11.9, 12.4], "log10_prefactor": 16.4}, {"step": "Ta* → Ta(s)", "reaction_energy_eV": {"rev-vdW-DF2": -2.2, "r²SCAN+rVV10": -2.41, "optB88-vdW": -2.14, "RPBE": -2.03}}, {"step": "1/3 Ta(s) + Al* → 1/3 Al3Ta(s)", "times": "3", "reaction_energy_eV": {"rev-vdW-DF2": -0.67, "r²SCAN+rVV10": -0.83, "optB88-vdW": -0.65, "RPBE": -0.67}}]}, {"dose": "Al(C2H5)3", "sum": "3 Al(C2H5)3(g) + Ta(cyclo[CCHCHCHCH])* → Ta(Cp)* + 3 Al* + 9 C2H4(g) + 4 H2(g)", "steps": [{"step": "Al(C2H5)3(g) → Al(C2H5)3*", "times": "3", "rev-vdW-DF2": [-1.42, 0.0, 4.9, 4.8, 4.8], "r²SCAN+rVV10": [-1.61, 0.0, 4.9, 4.8, 4.8], "optB88-vdW": [-1.39, 0.0, 4.9, 4.8, 4.8], "RPBE": [-0.05, 0.0, -1.3, -1.2, -1.0]}, {"step": "Al(C2H5)3* → Al(C2H5)2* + C2H5*, with no saddle by assumption", "times": "3", "note": "Many starts of Al(C2H5)3* fell apart as they relaxed on the learned potential PET-MAD, so the simulation lets it split and rejoin with no saddle, beside any path that has one. DFT didn't test that.", "reaction_energy_eV": {"rev-vdW-DF2": 0.13, "r²SCAN+rVV10": 0.28, "optB88-vdW": 0.07, "RPBE": -0.22}}, {"step": "Al(C2H5)2* → Al(C2H5)* + C2H5*", "times": "3", "note": "Its lowest proposed path had no saddle. Any further barrier is the height of a pose on that path over the lowest one.", "rev-vdW-DF2": [0.23, 0.23, 10.8, 11.3, 11.6], "r²SCAN+rVV10": [0.29, 0.29, 10.1, 10.7, 11.2], "optB88-vdW": [0.23, 0.23, 10.7, 11.2, 11.6], "RPBE": [0.13, 0.13, 11.7, 12.0, 12.2], "log10_prefactor": 13.3}, {"step": "Al(C2H5)* → Al* + C2H5*", "times": "3", "rev-vdW-DF2": [-0.09, 0.52, 7.0, 7.9, 8.5], "r²SCAN+rVV10": [0.03, 0.6, 6.1, 7.2, 8.0], "optB88-vdW": [-0.12, 0.55, 6.7, 7.7, 8.4], "RPBE": [-0.07, 0.57, 6.4, 7.4, 8.2], "bonds_at_the_saddle": "Al–C 2.16 Å", "log10_prefactor": 12.5}, {"step": "C2H5* → C2H4* + H*", "times": "9", "rev-vdW-DF2": [0.79, 1.28, 0.4, 2.6, 4.2], "r²SCAN+rVV10": [0.89, 1.37, -0.6, 1.8, 3.5], "optB88-vdW": [0.76, 1.27, 0.6, 2.7, 4.3], "RPBE": [0.91, 1.33, 0.0, 2.2, 3.8], "bonds_at_the_saddle": "C–H 1.97 Å", "log10_prefactor": 13.9}, {"step": "Ta(cyclo[CCHCHCHCH])* + H* → Ta(Cp)*", "rev-vdW-DF2": [-0.81, 0.94, 3.4, 5.2, 6.4], "r²SCAN+rVV10": [-0.97, 0.95, 3.3, 5.0, 6.3], "optB88-vdW": [-0.79, 1.01, 2.6, 4.5, 5.8], "RPBE": [-1.0, 0.95, 3.3, 5.0, 6.3], "bonds_at_the_saddle": "C–H 1.58 Å", "log10_prefactor": 13.4}, {"step": "C2H4* → C2H4(g)", "times": "9", "rev-vdW-DF2": [0.63, 0.63, 10.1, 11.2, 11.9], "r²SCAN+rVV10": [0.6, 0.6, 10.4, 11.4, 12.1], "optB88-vdW": [0.68, 0.68, 9.6, 10.7, 11.5], "RPBE": [0.16, 0.16, 13.0, 13.1, 13.1], "log10_prefactor": 16.7}, {"step": "2 H* → H2*", "times": "4", "rev-vdW-DF2": [-0.18, 0.82, 4.8, 6.3, 7.4], "r²SCAN+rVV10": [-0.15, 0.85, 4.4, 6.0, 7.1], "optB88-vdW": [-0.17, 0.86, 4.4, 5.9, 7.1], "RPBE": [-0.28, 0.8, 5.0, 6.5, 7.5], "bonds_at_the_saddle": "H–H 1.22 Å", "log10_prefactor": 13.5}, {"step": "H2* → H2(g)", "times": "4", "rev-vdW-DF2": [0.06, 0.06, 11.6, 11.5, 11.5], "r²SCAN+rVV10": [0.05, 0.05, 11.6, 11.5, 11.5], "optB88-vdW": [0.07, 0.07, 11.5, 11.4, 11.4], "RPBE": [-0.01, 0.0, 12.3, 12.1, 12.0], "log10_prefactor": 12.0}]}]}, "competing_reactions": {"fastest_steps_of_each_reactant_and_ligand": {"TaCp(CO)4*": [{"step": "TaCp(CO)4* → TaCp(CO)4(g)", "rev-vdW-DF2": [0.85, 0.85, 9.7, 11.2, 12.3], "r²SCAN+rVV10": [0.93, 0.93, 8.9, 10.6, 11.7], "optB88-vdW": [0.89, 0.89, 9.3, 10.9, 12.0], "RPBE": [-1.12, 0.0, 13.0, 13.1, 13.1], "log10_prefactor": 18.7}, {"step": "TaCp(CO)4* → TaCp(CO)3* + CO*", "rev-vdW-DF2": [-1.1, 0.27, 8.8, 9.3, 9.6], "r²SCAN+rVV10": [-1.11, 0.28, 8.7, 9.2, 9.5], "optB88-vdW": [-1.07, 0.21, 9.4, 9.8, 10.0], "RPBE": [-1.16, 0.24, 9.1, 9.5, 9.8], "bonds_at_the_saddle": "Ta–C 3.09 Å", "log10_prefactor": 11.7}, {"step": "TaCp(CO)4* → Ta(CO)4* + (Cp)*", "values": "as above"}], "Al(C2H5)3*": [{"step": "Al(C2H5)3* → Al(C2H5)2* + C2H5*, with no saddle by assumption", "values": "as above"}, {"step": "Al(C2H5)3* → Al(C2H5)2* + C2H5*", "rev-vdW-DF2": [0.13, 0.13, 12.6, 12.7, 12.8], "r²SCAN+rVV10": [0.28, 0.28, 11.8, 12.2, 12.3], "optB88-vdW": [0.07, 0.07, 12.8, 12.9, 13.0], "RPBE": [-0.22, 0.0, 13.0, 13.1, 13.1], "bonds_at_the_saddle": "Al–C 2.90 Å", "log10_prefactor": 13.8}, {"step": "Al(C2H5)3* → Al(C2H5)3(g)", "rev-vdW-DF2": [1.42, 1.42, 4.6, 7.0, 8.8], "r²SCAN+rVV10": [1.61, 1.61, 2.5, 5.4, 7.3], "optB88-vdW": [1.39, 1.39, 4.9, 7.3, 9.0], "RPBE": [0.05, 0.05, 13.0, 13.1, 13.1], "log10_prefactor": 19.5}], "(Cp)*": [{"step": "(Cp)* → cyclo[CCHCHCHCH]* + H*", "rev-vdW-DF2": [0.9, 1.55, -2.2, 0.4, 2.2], "r²SCAN+rVV10": [0.96, 1.54, -2.1, 0.5, 2.3], "optB88-vdW": [0.85, 1.66, -3.4, -0.6, 1.4], "RPBE": [0.92, 1.75, -4.3, -1.4, 0.7], "bonds_at_the_saddle": "C–H 1.59 Å", "log10_prefactor": 14.0}], "CO*": [{"step": "CO* → CO(g)", "values": "as above"}, {"step": "CO* → C* + O*", "rev-vdW-DF2": [-0.78, 0.78, 4.2, 5.5, 6.5], "r²SCAN+rVV10": [-0.87, 0.84, 3.4, 4.9, 6.0], "optB88-vdW": [-0.95, 0.67, 5.3, 6.5, 7.3], "RPBE": [-0.39, 1.1, 0.7, 2.7, 4.0], "bonds_at_the_saddle": "C–O 1.84 Å", "log10_prefactor": 12.3}], "C2H5*": [{"step": "C2H5* → C2H4* + H*", "values": "as above"}, {"step": "C2H5* → CH3CH* + H*", "rev-vdW-DF2": [0.6, 1.56, -2.9, -0.2, 1.6], "r²SCAN+rVV10": [0.66, 1.54, -2.6, 0.0, 1.8], "optB88-vdW": [0.58, 1.68, -4.2, -1.3, 0.7], "RPBE": [0.75, 1.9, -6.4, -3.2, -0.9], "bonds_at_the_saddle": "C–H 1.68 Å", "log10_prefactor": 13.5}, {"step": "C2H5* → CH2* + CH3*", "rev-vdW-DF2": [0.18, 2.0, -7.6, -4.0, -1.4], "r²SCAN+rVV10": [0.21, 2.07, -8.3, -4.6, -1.9], "optB88-vdW": [0.12, 2.0, -7.6, -4.0, -1.5], "RPBE": [0.23, 2.1, -8.6, -4.9, -2.2], "bonds_at_the_saddle": "C–C 2.33 Å", "log10_prefactor": 13.6}]}, "the_precursor_alone": {"about": "One dose and purge of the precursor on the clean face at 400 °C, in rev-vdW-DF2's simulation.", "gases_given_off_less_taken_up_per_nm2": {"CO(g)": 12, "TaCp(CO)4(g)": -2.9, "H2(g)": 0.4, "CpH(g)": 0.028}, "left_on_each_nm2": {"Ta(Cp)*": 2.0, "Ta(cyclo[CCHCHCHCH])*": 0.84, "Al*": 0.29}, "one_of_its_routes": "TaCp(CO)4(g) → Ta(Cp)* + 4 CO(g)", "steps": [{"step": "TaCp(CO)4(g) → TaCp(CO)4*", "values": "as above"}, {"step": "TaCp(CO)4* → TaCp(CO)3* + CO*", "values": "as above"}, {"step": "TaCp(CO)3* → TaCp(CO)2* + CO*", "rev-vdW-DF2": [-0.15, 1.15, 1.1, 3.2, 4.7], "r²SCAN+rVV10": [-0.13, 1.31, -0.6, 1.9, 3.6], "optB88-vdW": [-0.07, 1.18, 0.8, 3.0, 4.6], "RPBE": [-0.27, 0.95, 3.3, 5.0, 6.3], "bonds_at_the_saddle": "Ta–C 2.27 Å", "log10_prefactor": 13.4}, {"step": "TaCp(CO)2* → TaCp(CO)* + CO*", "rev-vdW-DF2": [0.16, 0.55, 7.2, 8.2, 8.9], "r²SCAN+rVV10": [0.23, 0.57, 6.9, 8.0, 8.7], "optB88-vdW": [0.23, 0.6, 6.7, 7.8, 8.5], "RPBE": [0.3, 0.73, 5.3, 6.6, 7.6], "bonds_at_the_saddle": "Ta–C 2.52 Å", "log10_prefactor": 13.0}, {"step": "TaCp(CO)* → Ta(Cp)* + CO*", "rev-vdW-DF2": [1.15, 1.67, -4.4, -1.3, 0.9], "r²SCAN+rVV10": [1.24, 1.86, -6.3, -2.9, -0.4], "optB88-vdW": [1.17, 1.68, -4.4, -1.3, 0.9], "RPBE": [0.85, 1.67, -4.3, -1.2, 1.0], "bonds_at_the_saddle": "Ta–O 2.76 Å", "log10_prefactor": 13.5}, {"step": "CO* → CO(g)", "times": "4", "values": "as above"}]}, "by_thermodynamics": {"about": "Each reactant's most favourable overall reaction by itself or with the film, whatever its rate, among the calculated solids and this network's gases, by rev-vdW-DF2's free energy at 300 °C.", "TaCp(CO)4": {"reaction": "40/13 Al3Ta(s) + TaCp(CO)4(g) → 4/3 Al2O3(s) + 1.641 Al4C3(s) + 53/13 TaC(s) + 5/2 H2(g)", "electronic energy, and free energy at 200, 300 and 400 °C with each gas at 1 bar, in eV": {"rev-vdW-DF2": [-19.37, -19.75, -19.68, -19.61], "r²SCAN+rVV10": [-20.83, -21.21, -21.14, -21.07], "optB88-vdW": [-20.74, -21.12, -21.04, -20.98], "RPBE": [-13.21, -13.59, -13.51, -13.45]}, "agreement": "The functionals agree on the sign at 300 °C, where they differ by up to 7.63 eV, or 40% of its mean size."}, "Al(C2H5)3": {"reaction": "21/13 Al3Ta(s) + Al(C2H5)3(g) → 19/13 Al4C3(s) + 21/13 TaC(s) + 15/2 H2(g)", "electronic energy, and free energy at 200, 300 and 400 °C with each gas at 1 bar, in eV": {"rev-vdW-DF2": [-0.41, -5.11, -5.76, -6.42], "r²SCAN+rVV10": [-0.19, -4.88, -5.53, -6.19], "optB88-vdW": [-1.0, -5.69, -6.34, -7.01], "RPBE": [2.08, -2.62, -3.27, -3.93]}, "agreement": "The functionals agree on the sign at 300 °C, where they differ by up to 3.07 eV, or 59% of its mean size."}}, "decomposition_in_the_gas": {"method": "Single points in Gaussian bases in our DFT code, on PBE0-D3(BJ) structures, for the single steps that a search with the learned potential OrbMol-v2 found likeliest. Saddles have transition-state theory's rates, and bonds that break without one a ceiling, from rejoining at every collision. The rates are for 10 Pa of the vapour in 100 Pa of N2, and are forward ones alone, so less is lost where the products rejoin. Surfaces, chains and routes of several steps aren't counted, and can be far faster. Against 5 measured rates of silanes' and aluminium alkyls' eliminations at high pressure, the rates were off by a mean factor of 18.1 in ωB97M-V, 19.8 in PBE0-D3(BJ) and 86.0 in r²SCAN-D4. As free-energy barriers, in ωB97M-V, 8 differences between them of over 0.2 eV (0.68 on average) were 29% off, and 100% had the right sign. So ωB97M-V missed our pass mark (tenfold, with differences under 50% off and 85% right in sign). No transition metal's rate was checked, nor the slowing at low pressure. These rates aren't in the simulation.", "TaCp(CO)4": {"fastest_at_400_°C": "TaCp(CO)4 → TaCp(CO)3 + CO", "doubts": ["Some of these results are doubtful; see the notes after them."], "log10 of a ceiling on the calculated channels' forward rate per second at 200, 300 and 400 °C": {"ωB97M-V": [-0.8, 2.6, 4.9], "PBE0-D3(BJ)": [-5.3, -1.1, 1.8], "r²SCAN-D4": [-6.6, -2.2, 0.9], "ωB97M(2)": [-4.7, -0.6, 2.2], "CCSD(T)": [-3.4, 0.5, 3.1]}, "notes_on_the_results": {"doubts": ["The fastest channel, TaCp(CO)4 → TaCp(CO)3 + CO, needs a change of spin, so its real rate may be lower by many powers of ten."]}}, "Al(C2H5)3": {"fastest_at_400_°C": "Al(C2H5)3 → AlH(C2H5)2 + C2H4", "log10 of the calculated channels' forward rate per second at 200, 300 and 400 °C": {"ωB97M-V": [-1.5, 1.0, 2.8], "PBE0-D3(BJ)": [-0.8, 1.6, 3.3], "r²SCAN-D4": [0.5, 2.6, 4.2], "ωB97M(2)": [-2.0, 0.6, 2.4], "CCSD(T)": [-1.8, 0.8, 2.6]}}}}, "simulated_growth": {"about": "Simulated every 25 °C. Growth is the metal's atoms a nm² in the last cycle, and counts from 0.15. It's unlimited, as in chemical vapour deposition, if it's over 30 or if a dose of the precursor by itself still deposits over a quarter as much after 200 to 1,900 s of it, on the shared steps, which lack any traps or routes that this cycle's add. That deposit may then still be changing, by tenfold or more. What one reactant deposits otherwise is named at about that share, and etching is a net loss of the metal. Such rates assume an endless supply of gas. Self-limited growth needn't be saturated, since the cycle may clear the residues that stop a reactant by itself. A window is where growth is self-limited, the metal's share of the deposit is within 9 at.% of the film's, the precursor doesn't go on depositing with its residues, and no foreign solid is named. One is named only if it's favoured at the end of every dose (in unlimited growth, of the precursor's), among the elements and the incomplete set of compounds, nearly all binary, that were calculated. The face also has to hold over one atom a nm² of each of its foreign elements, even if only in whole ligands, so a solid may be favoured within a window too. Of several, the one that gains most for each of its atoms is named, though another may be more stable. All four functionals put every checked deposition from a halide, a carbonyl or RuO4 too far uphill, by about half of its enthalpy's mean size, so a lack of growth, or etching, may be false even where they agree.", "doubt": "The precursor's carbon has no sink in the model's main runs, so any that stays shuts the face, and limits the growth by assumption. A lack of deposition by the precursor alone, or a window's upper end, is therefore no sign that it's stable. In the other limit, if its carbon can also become graphite with no barrier, which may be too easy, the precursor alone first goes on depositing at 550 °C in rev-vdW-DF2. Only bare C atoms and chains become graphite, so any other fragments can jam the face, and delay that by over 100 K.", "rev-vdW-DF2": {"outcomes": {"50 to 100 °C": "no growth of Al3Ta, with solid TaC favoured", "125 to 325 °C": "no growth of Al3Ta, with solid C favoured; the co-reactant by itself, from the clean face, goes on depositing its own metal", "350 to 525 °C": "the cycles deposit an excess of the co-reactant's metal, with solid C favoured; the co-reactant by itself, from the clean face, goes on depositing its own metal", "550 °C": "the cycles deposit an excess of the co-reactant's metal, off the film's composition, with solid Al4C3 favoured; the co-reactant by itself, from the clean face, goes on depositing its own metal", "575 to 650 °C": "the cycles deposit an excess of the co-reactant's metal, off the film's composition, with solid TaC favoured; the co-reactant by itself, from the clean face, goes on depositing its own metal"}, "°C": [100, 150, 200, 250, 300, 350, 400], "Ta in a cycle": [0, 0, 0, 0, 0, 0, 0], "Al in a cycle": [0, 0, 0, 0.15, 0.3, 1.4, 8.3], "Ta from the precursor alone, with no sink for its carbon": [0, 0, 0, 0, 0, 0, 0], "Ta from the precursor alone, if its residues can form solids, and its carbon graphite, with no barrier": [0, 0, 0, 0, 0, 0, 0], "atoms from Al(C2H5)3 alone, in one dose after a long exposure of the clean face": [0, 1.3, 31, 420, 3700, 17000, 59000], "still_changing_in_the_last_cycle": "250 to 375 and 425 °C", "C left in broken ligands by its first dose": [0.007, 0.0086, 0.0077, 0.019, 0.21, 1.6, 4.2], "at_325_°C_where_the_cycles_give_no_growth": {"left_on_each_nm2": {"Al*": 17, "Ta(Cp)*": 2.7, "Ta(cyclo[CCHCHCHCH])*": 0.18}, "most_limiting_step": "The face is still slowly filling with C, of which the doses remove less than they bring."}}, "r²SCAN+rVV10": {"outcomes": {"50 to 125 °C": "no growth of Al3Ta, with solid TaC favoured", "150 °C": "no growth of Al3Ta, with solid C favoured", "175 to 375 °C": "no growth of Al3Ta, with solid C favoured; the co-reactant by itself, from the clean face, goes on depositing its own metal", "400 to 650 °C": "the cycles deposit an excess of the co-reactant's metal, with solid C favoured; the co-reactant by itself, from the clean face, goes on depositing its own metal"}, "°C": [100, 150, 200, 250, 300, 350, 400], "Ta in a cycle": [0, 0, 0, 0, 0, 0, 0], "Al in a cycle": [0, 0, 0, 0, 0.15, 0.28, 1.9], "Ta from the precursor alone, with no sink for its carbon": [0, 0, 0, 0, 0, 0, 0], "Ta from the precursor alone, if its residues can form solids, and its carbon graphite, with no barrier": [0, 0, 0, 0, 0, 0, 0], "atoms from Al(C2H5)3 alone, in one dose after a long exposure of the clean face": [0, 0.1, 3.2, 57, 440, 2300, 9200], "still_changing_in_the_last_cycle": "300 to 325, 500 to 550 and 625 °C", "C left in broken ligands by its first dose": [0, 0, 0, 0, 0.0079, 0.048, 0.46], "at_375_°C_where_the_cycles_give_no_growth": {"left_on_each_nm2": {"Al*": 14, "Ta(Cp)*": 2.8, "Ta(cyclo[CCHCHCHCH])*": 0.06}, "most_limiting_step": "The face is still slowly filling with C, of which the doses remove less than they bring."}}, "optB88-vdW": {"outcomes": {"50 to 100 °C": "no growth of Al3Ta, with solid TaC favoured", "125 to 325 °C": "no growth of Al3Ta, with solid C favoured; the co-reactant by itself, from the clean face, goes on depositing its own metal", "350 to 425 °C": "the cycles deposit an excess of the co-reactant's metal, with solid C favoured; the co-reactant by itself, from the clean face, goes on depositing its own metal", "450 to 475 °C": "the cycles deposit an excess of the co-reactant's metal, with solid Al4C3 favoured; the co-reactant by itself, from the clean face, goes on depositing its own metal", "500 to 600 °C": "the cycles deposit an excess of the co-reactant's metal, off the film's composition, with solid Al4C3 favoured; the co-reactant by itself, from the clean face, goes on depositing its own metal", "625 to 650 °C": "the cycles deposit an excess of the co-reactant's metal, off the film's composition; a dose converts or removes nearly all of the main solid within reach, so the amounts may depend on that assumed depth; the co-reactant by itself, from the clean face, goes on depositing its own metal"}, "°C": [100, 150, 200, 250, 300, 350, 400], "Ta in a cycle": [0, 0, 0, 0, 0, 0, 0], "Al in a cycle": [0, 0, 0, 0.051, 0.32, 2.4, 14], "Ta from the precursor alone, with no sink for its carbon": [0, 0, 0, 0, 0, 0, 0], "Ta from the precursor alone, if its residues can form solids, and its carbon graphite, with no barrier": [0, 0, 0, 0, 0, 0, 0], "atoms from Al(C2H5)3 alone, in one dose after a long exposure of the clean face": [0, 1.7, 42, 560, 4800, 26000, 85000], "still_changing_in_the_last_cycle": "250 °C", "C left in broken ligands by its first dose": [0.039, 0.04, 0.023, 0.024, 0.18, 1.6, 4.3], "at_325_°C_where_the_cycles_give_no_growth": {"left_on_each_nm2": {"Al*": 17, "Ta(Cp)*": 2.7, "Ta(cyclo[CCHCHCHCH])*": 0.17}, "most_limiting_step": "The face is still slowly filling with C, of which the doses remove less than they bring."}}, "RPBE": {"outcomes": {"50 to 200 °C": "no growth of Al3Ta", "225 °C": "no growth of Al3Ta; the co-reactant by itself, from the clean face, goes on depositing its own metal", "250 to 650 °C": "the cycles deposit an excess of the co-reactant's metal; the co-reactant by itself, from the clean face, goes on depositing its own metal"}, "°C": [100, 150, 200, 250, 300, 350, 400], "Ta in a cycle": [0, 0, 0, 0, 0, 0, 0], "Al in a cycle": [0, 0, 0.056, 1.2, 5.8, 7.9, 8.9], "Ta from the precursor alone, with no sink for its carbon": [0, 0, 0, 0, 0, 0, 0], "Ta from the precursor alone, if its residues can form solids, and its carbon graphite, with no barrier": [0, 0, 0, 0, 0, 0, 0], "atoms from Al(C2H5)3 alone, in one dose after a long exposure of the clean face": [0, 0, 0.1, 1.2, 5.8, 7.9, 8.9], "still_changing_in_the_last_cycle": "200 °C", "C left in broken ligands by its first dose": [0, 0, 0, 0, 0, 0, 0], "at_225_°C_where_the_cycles_give_no_growth": {"left_on_each_nm2": {"Al*": 16}}}, "rev-vdW-DF2, if every adsorbate crowds every other": {"50 to 150 °C": "no growth of Al3Ta, with solid C favoured", "175 to 375 °C": "no growth of Al3Ta, with solid C favoured; the co-reactant by itself, from the clean face, goes on depositing its own metal", "400 to 525 °C": "the cycles deposit an excess of the co-reactant's metal, with solid C favoured; the co-reactant by itself, from the clean face, goes on depositing its own metal", "550 to 650 °C": "the cycles deposit an excess of the co-reactant's metal; the co-reactant by itself, from the clean face, goes on depositing its own metal"}}, "one_simulated_cycle": {"about": "Cycle 100 of rev-vdW-DF2's simulation at 400 °C, on each nm². Only the largest amounts are given.", "doses": [{"dose": "TaCp(CO)4", "gases_given_off_less_taken_up": {"H2(g)": 0.11}, "left_after_its_purge": {"Al*": 17, "Ta(Cp)*": 1.9, "Ta(cyclo[CCHCHCHCH])*": 1.0}, "change_in_solids": {"Al(s)": 0.03}}, {"dose": "Al(C2H5)3", "gases_given_off_less_taken_up": {"C2H4(g)": 25, "H2(g)": 12, "Al(C2H5)3(g)": -8.3, "C2H6(g)": 0.21, "C2H2(g)": 0.028}, "left_after_its_purge": {"Al*": 17, "Ta(Cp)*": 2.1, "Ta(cyclo[CCHCHCHCH])*": 0.78}, "change_in_solids": {"Al(s)": 8.3}}]}, "simulated_window_up_to_400_°C": {"rev-vdW-DF2": "none", "r²SCAN+rVV10": "none", "optB88-vdW": "none", "RPBE": "none", "agreement": "No functional has one.", "rev-vdW-DF2, if every adsorbate crowds every other": "none"}}